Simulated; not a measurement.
{"formula": "Pt4AuSe8", "space_group": "F-43m", "property": "Mössbauer parameters", "of": {"nucleus": "197Au"}, "method": {"name": "r²SCAN", "program": "dft", "known_error": "In our tests on ten salts, and no alloy, its splittings missed the measured ones by 0.4 mm/s on average, and by as much where they were small."}, "notes": ["The parameters are for atoms at rest. They are calculated with harder PAW data than usual. Velocities are for the γ ray of 77.3 keV.", "The values leave out spin–orbit coupling."], "values": {"sites": {"Au": {"isomer_shift_mm_per_s": null, "quadrupole_splitting_mm_per_s": 0}}}, "structure": {"cell": {"a": 10.621}, "sites": [["Pt", "16e", 0.3775, 0.3775, 0.3775], ["Au", "4a", 0, 0, 0], ["Se", "16e", 0.1392, 0.1392, 0.1392], ["Se", "16e", 0.6136, 0.6136, 0.6136]], "relaxed_in": "r²SCAN", "starting_structure": "a calculated one from the Alexandria database"}, "ground_state": {"method": "r²SCAN", "program": "dft", "energy_above_hull_meV_per_atom": 58, "magnetic_order": "none"}, "notes_on_the_results": {"notes": ["At Au the isomer shift comes out as −0.45 mm/s.", "By Löwdin's projections, Au's d orbitals hold 9.71 electrons. These counts move charge from anions to cations, so they compare only between sites with like neighbours, and to about 0.03 electron.", "The isomer shift is against a source in Pt, from the density at the nucleus by a straight line that is fitted to the measured shifts of 12 sites. It misses those by nearly a fifth of their range, so the shift isn't given as a value."]}, "run_times": {"this_property": ["r²SCAN single point with electric field gradients, 2 runs (13 atoms, 800 eV cutoff): 97 s (7×7×7 k-mesh) and 2.5 min (9×9×9 k-mesh) on 4 vCPUs (Intel Xeon).", "r²SCAN single point (13 atoms, 7×7×7 k-mesh): 55 s on 4 vCPUs (Intel Xeon).", "Together these used 20 vCPU-minutes."]}}